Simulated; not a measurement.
{"material": "amorphous SiO₂/largely crystalline HfO₂ with an oxide layer of 75% W and 25% Rb", "family": "dipole layers between amorphous silica and largely crystalline hafnia", "design": {"dopant": "W", "codopant": "Rb", "share": 25}, "added_cations_1e14_per_cm2": {"Rb": 1.81, "W": 5.44}, "method": "Learned potentials made this structure. NEP89 quenched the two films, and PET-MAD relaxed them, and then, with every mass set to 25 u, melted the middle of the stack at 5000 K, held it at 3200 K for 4.5 ps, cooled it to 1400 K in 9 ps and then to 100 K, and relaxed it. r²SCAN at 500 eV (PAW, Γ point, dipole correction) then relaxed it for up to 12 steps, towards 0.12 eV/Å. Atoms tagged 0 stayed where the potentials put them, and those tagged 2 moved as one body. The undoped stacks' and crystalline oxides' values were calculated beforehand in the DFT code, with the same PAW files. A threshold shift is the vacuum step of a blank, which is the same stack with a layer of HfO₂, less this stack's.", "check_against_measurements": "This method missed its check: for six elements, differences between mean shifts were 0.32 V off, where 0.25 was allowed and predicting no change gives 0.44. That supports a large change's direction, and not its size. The other quantities are unchecked. No measured shift was compared for Rb. No measured shift was compared for W.", "limits": "There is no silicon channel, gate metal or fixed charge, and the layer was put at the interface by hand. The potentials have no explicit long-range electrostatics. PET-MAD's energies favour large dipoles more than r²SCAN's do, so it probably exaggerates differences between layers. The slab's free faces can set its gap. The melt's height is fixed by an assumed volume for each oxide, which the added thickness mostly repeats.", "note": "This is one small glass. Its step scatters from glass to glass by 0.6 to 1.2 V, depending on the layer, so only the mean of many is a prediction. A state's shares are as the DFT code divides it among the atoms, and another division would give other shares.", "zero_of_the_shifts": "The blank only adds HfO₂ to HfO₂, which should shift nothing, yet its vacuum step lies 0.26 ± 0.05 V from that of the stack with no layer, for an unknown cause. So the zero of these shifts is unsure by about that much, and those from the blank were mostly more negative than the measured ones.", "threshold_shift_of_all_cells_V": {"mean": -0.943, "standard_error": 0.091, "cells": 125, "mean_from_the_stack_with_no_layer": -0.665}, "r2SCAN": {"vacuum_step_hafnia_less_silica_eV": -0.273, "slab_gap_eV": 3.111, "highest_filled_state_shares": {"Si": 0.0, "O": 0.95, "Hf": 0.04, "Rb": 0.0, "W": 0.0}, "lowest_empty_state_shares": {"Si": 0.0, "O": 0.4, "Hf": 0.03, "Rb": 0.0, "W": 0.56}, "threshold_shift_V": -1.207, "largest_force_left_eV_per_angstrom": 0.268, "dopants": {"Rb": {"effective_coordination_number": 5.91, "oxygen_bond_angstrom": 2.821, "share_of_its_oxygens_on_Si": 0.17, "share_of_its_oxygens_on_Hf": 0.5}, "W": {"effective_coordination_number": 4.08, "oxygen_bond_angstrom": 1.799, "share_of_its_oxygens_on_Si": 0.19, "share_of_its_oxygens_on_Hf": 0.5}}, "Si_O_Si_bridges": 45, "oxygens_on_one_Si": 6, "O_O_bonds": 0}, "structure_from_the_learned_potentials": {"cell_angstrom": [10.5, 10.5, 30.0], "elements": "Si O Si O O O O O O Si O O Si O O O Si O O O Si O O O Si O O O O O Si O Si Si Si Si Si Si O O O O O Si Si O O O Si O O Si O Si Si O O Si O Si O O O O Si O O O O O Si O O Hf O O O O O O O O Hf Hf O Hf O O Hf O O O O O O O O O Hf Hf Hf Hf Hf Hf Hf O Hf O O O O O Hf Hf Hf Hf O O O Hf O O O Hf O O O Hf O O O O O Hf Hf O O O O Hf O Hf O O O Rb W O O W O W O O W O Rb W O O W O O O O O O O O O O", "tags": "001010011000010001111111000001010000111000110110110101100110010001101110211221221112112121212112221212111221111211212211222211222212122112121221111111111111111111111111111", "positions_angstrom": [[4.132, 8.754, 5.75], [2.688, 8.373, 5.048], [10.31, 9.508, 11.898], [7.721, 10.191, 6.111], [9.137, 8.42, 11.936], [3.812, 10.216, 6.358], [1.936, 1.716, 5.868], [4.092, 2.728, 10.08], [3.597, 8.758, 12.125], [5.612, 3.394, 6.462], [0.353, 2.418, 7.958], [10.269, 0.332, 6.464], [8.254, 7.881, 8.285], [9.462, 2.754, 10.183], [8.756, 3.938, 7.72], [3.432, 5.638, 8.168], [9.342, 2.672, 8.552], [2.768, 0.251, 10.495], [2.029, 6.761, 12.311], [6.714, 2.6, 10.258], [3.446, 7.302, 12.86], [5.583, 4.938, 10.463], [7.377, 3.108, 15.02], [1.589, 6.033, 9.849], [0.407, 1.832, 6.42], [3.043, 1.366, 8.138], [9.001, 9.326, 8.268], [4.945, 4.82, 6.038], [0.233, 7.231, 5.37], [1.089, 8.95, 11.095], [9.237, 6.753, 5.808], [3.155, 8.119, 9.656], [8.638, 3.799, 6.094], [2.546, 6.866, 8.793], [3.883, 5.871, 6.613], [1.753, 7.31, 5.895], [1.04, 5.874, 11.376], [7.803, 3.458, 13.521], [5.141, 0.406, 9.684], [9.83, 2.774, 5.593], [2.514, 5.866, 5.718], [5.71, 3.415, 8.066], [1.114, 4.494, 12.226], [0.32, 3.696, 13.399], [7.04, 8.724, 5.892], [6.533, 4.277, 12.878], [0.177, 9.718, 13.493], [8.46, 1.379, 8.074], [5.491, 3.513, 9.673], [9.818, 0.376, 11.216], [4.424, 7.41, 6.638], [8.618, 7.076, 11.237], [5.634, 8.903, 5.088], [6.016, 5.51, 11.95], [9.512, 1.907, 11.588], [9.16, 6.843, 7.431], [8.917, 5.226, 5.38], [3.701, 1.208, 9.588], [8.067, 7.314, 9.745], [3.354, 1.25, 6.569], [6.888, 8.104, 7.414], [9.938, 6.14, 11.275], [7.098, 3.296, 5.797], [4.581, 2.198, 6.058], [8.854, 0.055, 7.224], [9.042, 5.485, 16.818], [8.083, 2.157, 12.444], [1.863, 7.658, 7.515], [7.3, 6.497, 11.963], [4.714, 6.293, 12.582], [2.68, 9.158, 10.828], [8.114, 7.74, 5.145], [9.185, 1.523, 24.898], [6.91, 8.517, 19.586], [5.643, 10.105, 19.086], [6.376, 1.521, 24.948], [9.186, 5.025, 24.895], [8.046, 8.345, 21.304], [1.446, 3.272, 23.136], [3.942, 8.522, 24.899], [2.81, 8.526, 21.232], [8.27, 6.669, 19.288], [1.639, 8.651, 19.421], [10.48, 10.27, 24.524], [5.379, 8.536, 21.058], [6.768, 5.079, 19.547], [3.936, 1.528, 24.894], [0.138, 7.158, 18.686], [7.814, 1.523, 23.425], [5.274, 1.415, 20.716], [3.977, 6.771, 22.939], [6.578, 4.87, 17.51], [9.192, 8.524, 24.898], [8.365, 3.714, 19.046], [2.818, 5.005, 21.279], [3.933, 5.026, 24.899], [6.375, 5.021, 24.949], [3.971, 3.279, 22.939], [4.263, 3.274, 20.892], [5.23, 6.772, 24.524], [4.22, 6.79, 20.798], [2.565, 5.023, 23.423], [7.894, 3.551, 16.988], [9.532, 6.811, 20.901], [1.745, 4.936, 19.466], [6.696, 3.272, 23.135], [10.483, 6.772, 24.52], [8.077, 5.016, 21.297], [8.243, 10.001, 19.358], [8.205, 1.594, 21.274], [4.856, 8.613, 16.574], [9.222, 3.271, 22.941], [9.324, 3.258, 20.745], [1.687, 1.504, 19.471], [7.813, 5.023, 23.424], [4.213, 10.177, 20.855], [9.225, 10.271, 22.94], [1.127, 5.023, 24.946], [1.871, 1.816, 17.154], [9.506, 10.398, 20.741], [1.126, 1.521, 24.952], [6.382, 8.524, 24.95], [6.7, 10.271, 23.132], [5.226, 3.273, 24.522], [5.319, 5.038, 21.048], [5.66, 6.814, 19.289], [6.701, 6.774, 23.138], [5.233, 10.271, 24.523], [1.45, 10.273, 23.136], [3.976, 10.269, 22.942], [2.938, 10.277, 19.315], [9.226, 6.774, 22.938], [5.75, 3.255, 19.378], [2.569, 8.524, 23.425], [2.562, 1.523, 23.425], [2.814, 1.509, 21.28], [2.734, 6.745, 19.351], [1.452, 6.774, 23.13], [0.128, 5.08, 20.678], [10.476, 3.271, 24.525], [0.179, 1.711, 20.821], [7.818, 8.523, 23.426], [1.133, 8.521, 24.948], [7.205, 1.704, 17.603], [0.462, 10.342, 19.202], [4.378, 5.357, 16.238], [3.261, 8.753, 15.925], [2.09, 8.562, 17.277], [9.638, 0.295, 15.989], [0.977, 3.272, 16.778], [3.271, 7.485, 14.477], [9.603, 9.41, 15.003], [0.138, 8.493, 20.908], [1.782, 4.846, 17.276], [9.199, 7.089, 17.505], [9.262, 4.232, 13.549], [5.954, 0.496, 15.196], [6.251, 0.963, 11.095], [7.974, 9.219, 14.496], [4.518, 1.582, 17.677], [5.834, 1.446, 18.748], [2.961, 3.3, 19.382], [7.755, 8.114, 17.41], [5.3, 1.08, 12.527], [10.094, 7.928, 16.034], [0.156, 2.246, 12.678], [0.529, 3.249, 18.767], [1.112, 3.625, 14.826], [3.142, 10.327, 15.242], [7.327, 10.149, 11.214], [9.761, 2.901, 16.53]]}, "structure_after_r2SCAN": {"cell_angstrom": [10.5, 10.5, 30.0], "elements": "Si O Si O O O O O O Si O O Si O O O Si O O O Si O O O Si O O O O O Si O Si Si Si Si Si Si O O O O O Si Si O O O Si O O Si O Si Si O O Si O Si O O O O Si O O O O O Si O O Hf O O O O O O O O Hf Hf O Hf O O Hf O O O O O O O O O Hf Hf Hf Hf Hf Hf Hf O Hf O O O O O Hf Hf Hf Hf O O O Hf O O O Hf O O O Hf O O O O O Hf Hf O O O O Hf O Hf O O O Rb W O O W O W O O W O Rb W O O W O O O O O O O O O O", "tags": "001010011000010001111111000001010000111000110110110101100110010001101110211221221112112121212112221212111221111211212211222211222212122112121221111111111111111111111111111", "positions_angstrom": [[4.132, 8.754, 5.75], [2.688, 8.373, 5.048], [10.364, 9.482, 11.818], [7.721, 10.191, 6.111], [9.162, 8.418, 11.934], [3.812, 10.216, 6.358], [1.936, 1.716, 5.868], [4.136, 2.694, 10.099], [3.651, 8.644, 12.082], [5.612, 3.394, 6.462], [0.353, 2.418, 7.958], [10.269, 0.332, 6.464], [8.254, 7.881, 8.285], [9.495, 2.763, 10.157], [8.756, 3.938, 7.72], [3.432, 5.638, 8.168], [9.342, 2.672, 8.552], [2.893, 0.193, 10.488], [2.059, 6.633, 12.245], [6.762, 2.597, 10.194], [3.476, 7.177, 12.78], [5.626, 4.948, 10.38], [7.373, 2.853, 14.761], [1.533, 6.049, 9.775], [0.407, 1.832, 6.42], [3.043, 1.366, 8.138], [9.001, 9.326, 8.268], [4.945, 4.82, 6.038], [0.233, 7.231, 5.37], [1.154, 8.886, 11.058], [9.237, 6.753, 5.808], [3.22, 8.087, 9.624], [8.638, 3.799, 6.094], [2.546, 6.866, 8.793], [3.883, 5.871, 6.613], [1.753, 7.31, 5.895], [1.028, 5.812, 11.298], [7.842, 3.287, 13.315], [5.217, 0.437, 9.462], [9.83, 2.774, 5.593], [2.514, 5.866, 5.718], [5.71, 3.415, 8.066], [1.109, 4.363, 11.995], [0.373, 3.568, 13.205], [7.04, 8.724, 5.892], [6.616, 4.16, 12.679], [0.216, 9.804, 13.382], [8.46, 1.379, 8.074], [5.517, 3.495, 9.664], [9.891, 0.292, 11.006], [4.424, 7.41, 6.638], [8.628, 7.072, 11.237], [5.634, 8.903, 5.088], [6.067, 5.458, 11.881], [9.578, 1.792, 11.463], [9.16, 6.843, 7.431], [8.917, 5.226, 5.38], [3.758, 1.19, 9.558], [8.089, 7.294, 9.739], [3.354, 1.25, 6.569], [6.888, 8.104, 7.414], [9.94, 6.133, 11.282], [7.098, 3.296, 5.797], [4.581, 2.198, 6.058], [8.854, 0.055, 7.224], [8.919, 5.331, 16.446], [8.118, 1.958, 12.266], [1.863, 7.658, 7.515], [7.311, 6.492, 11.963], [4.744, 6.179, 12.521], [2.746, 9.107, 10.81], [8.114, 7.74, 5.145], [9.137, 1.277, 24.552], [6.833, 8.274, 19.262], [5.575, 9.858, 18.805], [6.328, 1.275, 24.602], [9.138, 4.78, 24.55], [7.985, 8.105, 20.962], [1.398, 3.026, 22.791], [3.893, 8.276, 24.553], [2.749, 8.283, 20.886], [8.188, 6.445, 18.943], [1.547, 8.421, 19.091], [10.432, 10.024, 24.179], [5.313, 8.275, 20.736], [6.726, 4.85, 19.232], [3.888, 1.282, 24.548], [-0.005, 7.039, 18.272], [7.765, 1.277, 23.079], [5.242, 1.15, 20.44], [3.929, 6.525, 22.594], [6.507, 4.584, 17.208], [9.144, 8.278, 24.553], [8.368, 3.518, 18.716], [2.772, 4.776, 20.942], [3.885, 4.78, 24.554], [6.327, 4.775, 24.604], [3.923, 3.033, 22.593], [4.245, 3.025, 20.566], [5.182, 6.526, 24.179], [4.148, 6.557, 20.462], [2.516, 4.778, 23.077], [7.885, 3.326, 16.718], [9.454, 6.583, 20.561], [1.707, 4.691, 19.164], [6.648, 3.027, 22.79], [10.435, 6.526, 24.175], [8.029, 4.783, 20.958], [8.178, 9.753, 19.008], [8.148, 1.362, 20.895], [4.691, 8.858, 16.339], [9.174, 3.025, 22.596], [9.29, 3.023, 20.423], [1.656, 1.26, 19.13], [7.765, 4.777, 23.079], [4.144, 9.926, 20.512], [9.177, 10.025, 22.595], [1.078, 4.777, 24.6], [1.878, 1.617, 16.852], [9.442, 10.172, 20.394], [1.078, 1.275, 24.606], [6.334, 8.278, 24.605], [6.651, 10.026, 22.787], [5.177, 3.027, 24.177], [5.261, 4.818, 20.709], [5.565, 6.57, 18.926], [6.653, 6.528, 22.792], [5.185, 10.025, 24.177], [1.401, 10.027, 22.791], [3.928, 10.023, 22.596], [2.876, 10.025, 18.956], [9.178, 6.528, 22.593], [5.807, 2.983, 19.161], [2.52, 8.278, 23.079], [2.514, 1.277, 23.08], [2.771, 1.252, 20.923], [2.657, 6.516, 18.992], [1.404, 6.528, 22.785], [0.072, 4.876, 20.326], [10.428, 3.025, 24.179], [0.138, 1.495, 20.477], [7.769, 8.277, 23.08], [1.084, 8.275, 24.602], [7.218, 1.468, 17.325], [0.4, 10.123, 18.896], [4.318, 5.701, 16.454], [3.11, 8.781, 15.655], [1.912, 8.435, 16.941], [9.982, 0.192, 16.065], [0.991, 3.092, 16.496], [3.286, 7.375, 14.378], [9.609, 9.533, 14.884], [0.079, 8.248, 20.576], [1.768, 4.665, 17.007], [9.036, 6.932, 17.139], [9.296, 4.055, 13.341], [5.571, 0.683, 14.951], [6.385, 0.86, 10.876], [7.969, 9.782, 14.429], [4.531, 1.384, 17.476], [5.875, 1.187, 18.504], [2.948, 3.069, 19.058], [7.526, 7.869, 17.097], [5.4, 0.777, 12.279], [9.819, 7.84, 15.646], [0.228, 2.093, 12.541], [0.499, 3.031, 18.441], [1.222, 3.524, 14.576], [2.82, 10.269, 14.841], [7.439, 10.027, 10.776], [9.776, 2.818, 16.14]]}, "run_times": ["melt and quench of 2 cells with the learned potential PET-MAD, 64 runs (171 atoms): 2,789 to 5,677 s each on 4 vCPUs (AMD EPYC, Intel Xeon).", "r²SCAN relaxation, 128 runs (171 atoms): 146 to 1,477 s each on 16 vCPUs (AMD EPYC, Intel Xeon).", "HSE06 single point, 4 runs (171 atoms): 483 to 1,180 s each on 16 vCPUs (AMD EPYC, Intel Xeon)."]}